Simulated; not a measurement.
{"formula": "Zn3AsI3", "space_group": "Pm", "property": "refractive index and optical absorption", "method": {"name": "r²SCAN+rVV10 by independent particles, moved to HSE06's gap, without excitons, local fields, phonons or spin–orbit coupling", "program": "dft", "known_error": "In our tests on 54 crystals with direct gaps over 1.2 eV, it missed the refractive index measured below the gap by 3% on average, while Abbe numbers were about a quarter too high, and absorption near the edge was often only half the measured."}, "notes": ["If p, d or f levels of I form a band edge, spin–orbit coupling mixes them, which can shrink the spread between polarisations.", "The onsets share the error of HSE06's gap. In our tests on 150 semiconductors to which it gave 1 to 4 eV, HSE06 missed the measured gap by 0.3 eV on average, and was up to about 1 eV too narrow in ionic ones.", "The remaining notes are on the crystal's structure and ground state.", "The gap in r²SCAN+rVV10 is typically 20 to 30% too narrow, by our tests."], "caution": "Some of these results are doubtful; see the notes after them.", "values": {"refractive_index_at_long_wavelengths": 2.37, "electronic_permittivity": 5.64, "refractive_index_at_589_nm": 2.54, "refractive_index_at_589_nm_by_polarisation": {"at 25° from a": 2.52, "at 25° from c": 2.54, "along b": 2.55}, "birefringence_at_long_wavelengths": 0.011, "birefringence_at_589_nm": 0.031, "abbe_number": null, "onset_of_direct_absorption_at_1_per_μm_eV": 2.66, "onset_above_band_gap_eV": 0.15, "onset_of_direct_absorption_at_10_per_μm_eV": 3.53, "direct_absorption_at_589_nm_per_μm": 0, "efficiency_of_an_ideal_solar_cell_0.5_μm_thick_by_direct_absorption_percent": 9.7}, "structure": {"cell": {"a": 6.934, "b": 4.19, "c": 7.312, "beta": 90.12}, "sites": [["Zn", "1a", 0, 0, 0], ["Zn", "1a", 0.4688, 0, 0.7313], ["Zn", "1b", 0.0285, 0.5, 0.5795], ["As", "1a", 0.1281, 0, 0.7004], ["I", "1a", 0.6268, 0, 0.056], ["I", "1b", 0.1311, 0.5, 0.2069], ["I", "1b", 0.6295, 0.5, 0.5436]], "relaxed_in": "r²SCAN+rVV10", "starting_structure": "a calculated one, made by putting other elements into a structure from the Materials Project or the Crystallography Open Database and relaxing it with the learned potential PET-OMat"}, "ground_state": {"method": "r²SCAN+rVV10", "program": "dft", "energy_above_hull_meV_per_atom": 0, "magnetic_order": "none"}, "notes_on_the_results": {"notes": ["Every transition is moved up by 0.49 eV, which makes the least direct gap 2.51 eV, as in HSE06. That is also its band gap.", "The transition across r²SCAN+rVV10's least direct gap, at Γ, is allowed: its Kane energy 2|p|²/m is 3.47 eV, as a mean over polarisations.", "Some polarisation reaches 1 per μm at 2.54 eV, and at 3.03 eV all of them do, a spread of 0.49 eV. The first polarisation lies along b and the last at 11° from a, 90° apart.", "Up to 10 eV, the mean ε₂, smoothed by 0.1 eV, has peaks of 8.5 at 4.8 eV and 8.3 at 6.6 eV.", "The mean index rises by 0.1779 from 656 to 486 nm, for an Abbe number of 8.6, which doesn't count, since the crystal absorbs at or near those wavelengths.", "Sunlight (AM1.5G) offers 6.0 mA/cm² above the band gap of 2.51 eV, of which a film 500 nm thick on a mirror, with no reflection at its front, absorbs 4.8. With only the radiative loss of a perfect absorber with that gap, a film's efficiency would be 9.7%.", "Spin–orbit coupling, which is left out, narrows the least direct gap by 0.10 eV, and may move the onsets by as much."]}, "run_times": {"this_property": ["HSE06 single point with band energies (7 atoms, 48 k-points, bands at 3 k-points): 19 s on 16 vCPUs (AMD EPYC).", "r²SCAN+rVV10 single point with independent-particle optics (7 atoms, 80 k-points, 20-point k-mesh for the optics, 89 bands, k·p interpolation between the k-points): 70 s on 4 vCPUs (Intel Xeon).", "r²SCAN+rVV10 single point with independent-particle optics (7 atoms, 80 k-points, 1 k-point for the optics, 14 empty bands): 43 s on 4 vCPUs (Intel Xeon).", "Together these used 13 vCPU-minutes."]}}